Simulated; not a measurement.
{"fragment": "NH", "formula": "HN", "face": "hexagonal MoSi₂(10-11)", "about": "Part of a network of reactions for the thermal atomic layer deposition of MoSi2 on itself. The slab was cut from the crystal at rev-vdW-DF2's lattice (a = 4.612, c = 6.600 Å), and is 6.8 Å thick, with its lowest 45% of atoms held and Si outermost. In rev-vdW-DF2 it had the lowest surface energy, by only 0.7%, of 24 endings of 6 low-index faces that aren't polar, each in its smallest cell, at chemical potentials midway between those of the film's equilibria with its two neighbouring solids. In rev-vdW-DF2's tests of this slab with Cl, CO and an adatom, a finer k-mesh than the energies' moved an energy of adsorption by up to 0.02 eV (1.5%), a wider cell (where the site was the same) by 0.02 eV (1.3%), and more held layers by 0.03 eV (2.0%), where the percentages are of those energies' mean size. The solid MoSi2 of a cycle's reactions is the usual form, against which this one's static energy is +0.028 eV an atom in rev-vdW-DF2. The film is taken to be this form of the crystal, though it may grow in another, or be amorphous.", "method": "Plane-wave PAW DFT. rev-vdW-DF2 made the structures and vibrations, from starts that learned potentials proposed, and r²SCAN+rVV10, optB88-vdW and RPBE are single points on those structures. optB88-vdW is close kin to rev-vdW-DF2, so their agreement shows little, and RPBE has no dispersion, so it binds large fragments too weakly. A star marks what is adsorbed. Each fragment is alone in its cell on a clean face, where a film that grows is crowded and rough. Energies are electronic, with no zero-point energy unless they say so. The slab is Mo18Si42, with its lowest 27 atoms held, in a cell of 1.07 nm² by 22.5 Å, with a dipole correction. Its k-mesh is 2×2 shifted for structures and 3×3 for energies, which are extrapolated from a Gaussian smearing of 0.2 eV. Each energy had a search for lower electronic states. rev-vdW-DF2's also tested for a magnet, and the other methods have spin only where it found one. Free molecules and solids were relaxed in rev-vdW-DF2 too, in cells and meshes of their own, and each method has one cutoff for them and the slab. Atoms count as bonded within 1.22 times the sum of their covalent radii plus 0.1 Å, and hollows of different stacking aren't told apart. Wavenumbers are with the slab held still, so by the reduced mass the stretch of a bond to one of its atoms is too low, by up to about half where that atom is much the lighter.", "search": "The learned potential PET-MAD relaxed 32 starts, which were made by docking it at random sites. It then tried 16 changes to the lowest. Another learned potential relaxed 48 more starts. DFT relaxed 5 of the proposed structures.", "known_errors": ["Against 9 binding energies of H, O and small molecules on Ru, Rh and Ir, derived from measurements, the mean absolute error was 0.33 eV (29% of the mean size) in rev-vdW-DF2, 0.49 (43%) in r²SCAN+rVV10, 0.33 (29%) in optB88-vdW and 0.29 (25%) in RPBE. In rev-vdW-DF2, all of them were too strong. RPBE's error is mostly that of NH₃ and two alkanes, which it binds too weakly or not at all. In rev-vdW-DF2, 7 differences between them of over 0.2 eV (0.61 on average) were 25% off, and 100% had the right sign. So rev-vdW-DF2 missed our pass mark (0.2 eV and 25%, with differences under 50% off and 85% right in sign). Trends between faces are barely tested. No measured case had a halogen, a precursor or a large ligand, or was on Mo or a compound.", "A random 75 early fragments were searched again, about three times as hard and from another seed. In rev-vdW-DF2 that found a state over 0.1 eV lower (3% of a mean formation energy) in 6 of them, by at most 0.8 eV. The larger ones among them had had about 50 to 65 starts on PET-MAD, where later ones have 112."], "formation_energy_eV": {"reaction": "NH3(g) → NH* + H2(g)", "rev-vdW-DF2": -0.66, "r²SCAN+rVV10": -0.64, "optB88-vdW": -0.73, "RPBE": -0.18, "range": "0.55 eV, 100% of their mean size (0.09 eV without RPBE)", "signs": "agree"}, "in_rev-vdW-DF2": {"bonded": "N to 1 Mo and 2 Si", "bonds_to_the_slab_Å": {"N1–Si(s)": [1.83, 1.85], "N1–Mo(s)": [2.25]}, "own_bonds_Å": {"N1–H2": 1.02}, "bader_charge_e": -1.39, "bader_charges_e": {"N1": -1.79, "H2": 0.4}, "work_function_eV": {"clean": 5.07, "with_it": 4.74}, "d_band_centre_of_the_bonded_atoms_when_clean_eV": -0.1, "largest_move_of_a_slab_atom_Å": 0.3, "wavenumbers_cm-1": "337 506 520 645 986 3404", "poses_and_their_eV_above_it_on_the_structures_mesh": [["N to 1 Mo and 2 Si", 0.0], ["N to 2 Si", 0.28], ["N to 1 Mo and 1 Si", 0.3], ["N to 2 Mo and 1 Si", 0.41], ["N to 3 Si", 0.54]], "structure_Å": "N1 0.00 0.00 0.49; H2 -0.37 -0.33 1.39; Mo(s) -1.32 -0.53 -1.25; Si(s) 1.10 -1.06 -0.55; Si(s) 0.00 1.80 0.12"}, "run_times": ["a search for a fragment's poses with the learned potential PET-MAD (62 atoms): 76 s on 16 vCPUs (AMD EPYC).", "relaxations with a learned potential, and not DFT (62 atoms): 4 s on one shared H100.", "rev-vdW-DF2 relaxation of a slab, 6 runs (60 to 62 atoms): 35 to 205 s each on 16 vCPUs (AMD EPYC, Intel Xeon).", "rev-vdW-DF2 single point on a slab, with a search for lower electronic states, 3 runs (60 to 62 atoms): 17 to 202 s each on 16 vCPUs (AMD EPYC).", "r²SCAN+rVV10 single point on a slab, with a search for lower electronic states, 2 runs (60 to 62 atoms): 61 to 105 s each on 16 vCPUs (AMD EPYC).", "optB88-vdW single point on a slab, with a search for lower electronic states, 2 runs (60 to 62 atoms): 73 to 101 s each on 16 vCPUs (Intel Xeon).", "RPBE single point on a slab, with a search for lower electronic states, 2 runs (60 to 62 atoms): 16 to 34 s each on 16 vCPUs (AMD EPYC, Intel Xeon).", "rev-vdW-DF2 force constants of an adsorbate by finite differences in the DFT code (62 atoms): 83 s on 16 vCPUs (AMD EPYC)."]}